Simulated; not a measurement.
{"formula": "CuAg2Au", "space_group": "P4/nmm", "property": "relaxed structure and formation energy", "method": {"name": "r²SCAN", "program": "dft", "known_error": "On alloys and other crystals with few anions or none in our tests, it missed measured formation enthalpies by 0.05 eV per atom and volumes by 1.5% on average. Its competing phases and elements may have used any of our builds. Put on one zero, their energies agreed within 0.13 meV per atom in nine of ten, but about one magnetic run in fifty ended in another state."}, "notes": ["A learned potential took the relaxation's first steps, and DFT finished it. No distortion of lower symmetry was looked for, except any that an order of spins or orbitals brings, so the crystal may be unstable against one.", "The values with spin–orbit coupling rest on a further run, with no atom moved. All the others leave it out.", "The hull is built from a list of measured and predicted phases of these elements, in the same method. Most of those were relaxed by a learned potential and then loosely by DFT, which in a few left the potential's cell as it was.", "In our tests the cohesive energies of 22 transition metals missed by 0.4 eV per atom on average, and a compound carries its elements' errors in proportion.", "The states at the Fermi level are averaged over about 0.1 eV.", "A label such as Ag1 counts that element's sites, in the structure's order.", "The formation energy is relative to fcc Cu, fcc Ag and fcc Au.", "Our list of phases has no other structure of this formula, so none was compared."], "structure": {"origin_choice": 2, "cell": {"a": 4.126, "c": 7.463}, "sites": [["Cu", "2a", 0.75, 0.25, 0], ["Ag", "2b", 0.75, 0.25, 0.5], ["Ag", "2c", 0.25, 0.25, 0.2296], ["Au", "2c", 0.25, 0.25, 0.7767]], "relaxed_in": "r²SCAN", "before_relaxation": {"source": "a calculated one from the Alexandria database", "space_group": "P4/nmm", "origin_choice": 2, "cell": {"a": 4.159, "c": 7.642}, "sites": [["Cu", "2a", 0.75, 0.25, 0], ["Ag", "2b", 0.75, 0.25, 0.5], ["Ag", "2c", 0.25, 0.25, 0.2301], ["Au", "2c", 0.25, 0.25, 0.7757]]}}, "values": {"formation_energy_eV_per_atom": -0.025, "energy_above_hull_meV_per_atom": 29, "cohesive_energy_eV_per_atom": 3.29, "band_gap_eV": 0.0, "states_at_fermi_level_per_eV_per_atom": 0.27, "unenhanced_sommerfeld_coefficient_mJ_per_K2_per_mol_of_atoms": 0.64, "density_g_per_cm3": 12.45, "volume_Å3_per_atom": 15.88, "magnetic_order": "none", "formation_energy_with_spin_orbit_eV_per_atom": -0.028, "band_gap_with_spin_orbit_eV": 0.0, "states_at_fermi_level_with_spin_orbit_per_eV_per_atom": 0.28, "dimensions_of_bonding": 3, "is_polar": false, "nearest_neighbours_Å": {"Cu–Au": 2.65, "Cu–Ag": 2.68, "Ag–Ag": 2.89}, "neighbours": {"Cu": "4 Au at 2.65 Å, 4 Ag at 2.68 Å and 4 Cu at 2.92 Å [cuboctahedron]", "Ag1": "8 Ag (4 at 2.89 and 4 at 2.92 Å) and 4 Au at 2.92 Å [cuboctahedron]", "Ag2": "4 Cu at 2.68 Å, 4 Ag at 2.89 Å and 4 Au at 2.92 Å [cuboctahedron]", "Au": "4 Cu at 2.65 Å and 8 Ag at 2.92 Å [cuboctahedron]"}, "lowest_mixture_of_other_formulas": [{"formula": "Ag3Au", "space_group": "Pm-3m", "share_of_atoms": 0.667, "formation_energy_eV_per_atom": -0.059, "structure_is_from": "the Materials Project"}, {"formula": "Cu3Au", "space_group": "Pm-3m", "share_of_atoms": 0.333, "formation_energy_eV_per_atom": -0.041, "structure_is_from": "the Materials Project"}], "energy_above_that_mixture_meV_per_atom": 29}, "notes_on_the_results": {"notes": ["No lower state came from starting with parallel spins.", "Its electrons could fill whole bands, but these overlap the next by at least 1.93 eV."]}, "run_times": {"relaxation_and_ground_state": ["The learned potential PET-MAD, first guess at the structure, which DFT may not use (8 atoms): 12 s on 4 vCPUs (AMD EPYC).", "r²SCAN single point, 5 runs (8 atoms): from 5 s (294 k-points, light settings) to 10 s (720 k-points) on 4 vCPUs (AMD EPYC), summing to 38 s.", "r²SCAN relaxation (8 atoms, 294 k-points, 5 steps): 13 s on 4 vCPUs (AMD EPYC).", "r²SCAN relaxation (8 atoms, 720 k-points, 6 steps): 12 s on 16 vCPUs (AMD EPYC).", "r²SCAN single point with band energies (8 atoms, 384 k-points, bands at 160 k-points): 16 s on 4 vCPUs (AMD EPYC).", "r²SCAN single point with density of states (8 atoms, 144 k-points, 1,152-point k-mesh for the density of states): 11 s on 4 vCPUs (AMD EPYC).", "r²SCAN+SOC single point with density of states (8 atoms, 144 k-points, 1,152-point k-mesh for the density of states): 19 s on 16 vCPUs (AMD EPYC).", "Together these used 14 vCPU-minutes."]}}